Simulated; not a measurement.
{"formula": "Ba3Sr4Ag2", "space_group": "C2/m", "property": "orbital make-up of the electronic states", "method": {"name": "r²SCAN, with Löwdin's projections of the states", "program": "our DFT code", "known_error": "In our tests on 61 crystals, our DFT code and VASP agreed within 0.05 eV on a centre and 1 point on a share nine times in ten, but another choice of orbitals often changes a share by 10 to 60% of itself, and typically moves a centre by 0.1 eV, or by 0.3 for an early metal's d and 0.7 for a metal's p."}, "notes": ["Our DFT code projects the states on free atoms' orbitals, made orthogonal by Löwdin's method, and our own script averages over energy, so counts and shares are approximate.", "A shell's centre is the mean energy of the middle 80% of its filled states, over all its element's atoms, and its marks are the means around their 10% and 90% points. Its count includes its share of the bonds, so a formally empty shell has one too.", "Energies are from the Fermi level, and states are counted down to −12 eV, or −17 for Ba 5p. A shell may have gaps between its marks, so its centre is a mean and needn't be a level. Weight in a distant band can pull a mark far out, and the centre too.", "Densities of states are of both spins, and are converged to about 5%, except beside narrow peaks and in dips. Those at the Fermi level are averaged over about 0.1 eV, so beside a steep edge they take in its tail.", "The rest of the states lies in shells that aren't named, such as most elements' outer s, or in no orbital, as between the atoms. Most metals' empty p shells aren't projected on, so their neighbours' counts and shares take in part of that weight.", "The empty d shells of Ba and Sr are projected on for the shares, and not for the counts.", "The d shells of Ba and Sr are wide enough to take in part of the neighbours' states, so their weight at the Fermi level can be too high.", "These states are calculated without spin–orbit coupling, which would split Ba 5p.", "The remaining notes are on the crystal's structure and ground state.", "r²SCAN can give a metal moments that are too large, or that the real one lacks, and can choose the wrong order."], "caution": "The crystal's structure or ground state is in some doubt; see the notes after the results.", "values": {"filled_shells": {"Ba 5p": {"electrons_per_atom": 6.0, "centre_eV": -14.76, "lower_mark_eV": -14.9, "upper_mark_eV": -14.7}, "Ag 4d": {"electrons_per_atom": 9.9, "centre_eV": -5.09, "lower_mark_eV": -5.6, "upper_mark_eV": -4.5}}, "states_at_the_fermi_level_per_eV_per_atom": 0.69, "mean_states_per_eV_per_atom_in_ranges_from_the_fermi_level": {"−1.5 to 0 eV": 0.74, "−0.3 to 0 eV": 0.81, "0 to 0.3 eV": 1.04, "0 to 1.5 eV": 1.39}, "shares_at_the_fermi_level_percent": {"Ba 5d": 42, "Sr 4d": 34, "Ag 4d": 1, "the rest": 23}, "states_at_the_fermi_level_per_eV_per_atom_of_its_element": {"Ba 5d": 0.88, "Sr 4d": 0.53, "Ag 4d": 0.02}}, "structure": {"cell": {"a": 19.535, "b": 4.606, "c": 10.799, "beta": 111.07}, "sites": [["Ba", "2a", 0, 0, 0], ["Ba", "4i", 0.3812, 0, 0.218], ["Sr", "4i", 0.0955, 0, 0.4354], ["Sr", "4i", 0.301, 0, 0.7746], ["Ag", "4i", 0.2745, 0, 0.448]], "relaxed_in": "r²SCAN", "starting_structure": "a calculated one from the Alexandria database"}, "ground_state": {"method": "r²SCAN", "program": "our DFT code", "energy_above_hull_meV_per_atom": 29, "magnetic_order": "antiferromagnetic"}, "notes_on_the_results": {"notes": ["Within 1.5 eV of the Fermi level the density of states, per eV and atom and averaged over about 0.1 eV, is highest (1.70) at +0.65 eV. Within 1.5 eV of the Fermi level it is lowest (0.42) at the lower end of that range.", "The remaining notes are on the crystal's structure and ground state.", "Against the structure on which the magnetic orders were first compared, the lowest one's relaxation strains the crystal by up to 2.4% and shifts atoms by up to 0.13 Å."]}, "run_times": {"this_property": ["Our DFT code, r²SCAN single point with density of states, 6 runs (18 atoms, 392-point k-mesh for the density of states, spin-polarised): from 8.8 min to 42 min (both of those: 96 k-points) on 16 vCPUs (AMD EPYC), summing to 2.0 h.", "Our DFT code, r²SCAN single point with density of states, 2 runs (18 atoms, 180 k-points, 392-point k-mesh for the density of states, spin-polarised): 14 to 16 min each on 32 vCPUs (AMD EPYC).", "Together these used 49 vCPU-hours.", "Of these, the runs added for the analysis of the shells (methods run: r²SCAN) used 26 vCPU-hours.", "Of these, the runs added for the analysis of the Fermi level (methods run: r²SCAN) used 23 vCPU-hours.", "A calculation may also rest on runs that weren't added for it."]}}